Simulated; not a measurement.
{"formula": "Ag2BeGeS4", "space_group": "I-4", "property": "point defect", "of": {"defect": "Ge vacancy"}, "method": {"name": "r²SCAN supercell at one k-point, searched from several starting structures in PBEsol, corrected for its size, and set against HSE06's band edges", "program": "VASP 6.6.1, with our DFT code for the band edges and the permittivity, and pydefect 0.10.1 for the correction", "known_error": "This sort of defect wasn't checked systematically, but donors' levels deeper than 0.1 eV were 0.4 eV from measured ones on average, and anion vacancies' 0.6 eV; formation energies were 0.5 eV off for Schottky and Frenkel pairs, nearly all in halides, and a like calculation of neutral oxygen vacancies was 0.8 eV off."}, "notes": ["Charges from +2 to −4 were calculated, in a supercell of 48 atoms whose images lie 10.2 Å apart. There, at one mean-value k-point, away from Γ, VASP relaxed 43 defect structures with PBEsol, and then, with r²SCAN, the best at each charge that the defect held. A relaxation stops, often at its first step in the second functional, once it is predicted to gain under 4 meV more in the first or 8 meV in the second, and that gain is counted. One that runs out of steps may have up to 50 meV left. The size correction (after Kumagai and Oba) uses a static permittivity of 8.9 to 9.1 by axis.", "The remaining notes are on the crystal's structure and ground state.", "r²SCAN puts Cu's and Ag's filled d levels too high, so such a compound's gap is typically 0.6 to 1.1 eV too narrow, and can close."], "caution": "Some of these results are doubtful; see the notes after them.", "structure": {"cell": {"a": 5.67, "c": 9.837}, "sites": [["Ag", "2a", 0, 0, 0], ["Ag", "2c", 0, 0.5, 0.25], ["Be", "2b", 0, 0, 0.5], ["Ge", "2d", 0, 0.5, 0.75], ["S", "8g", 0.194, 0.2426, 0.6193]], "relaxed_in": "r²SCAN", "starting_structure": "a calculated one, made by putting other elements into a structure from the Materials Project or the Crystallography Open Database and relaxing it with the learned potential PET-OMat"}, "values": {"host_band_gap_eV": 2.66, "stable_charges": [2, 0, -1, -2, -4], "further_charges_may_be_stable": true, "transition_levels": [{"charges": "+2/0", "above_valence_band_eV": 0.83, "below_conduction_band_eV": 1.83}, {"charges": "0/-1", "above_valence_band_eV": 1.52, "below_conduction_band_eV": 1.13}, {"charges": "-1/-2", "above_valence_band_eV": 1.62, "below_conduction_band_eV": 1.04}, {"charges": "-2/-4", "above_valence_band_eV": 2.41, "below_conduction_band_eV": 0.25}], "formation_energy_with_fermi_level_at_valence_band_top_eV": {"+2": 0.74, "+1": 1.59, "0": 2.4, "-1": 3.93, "-2": 5.55, "-3": 7.96, "-4": 10.37}, "formation_energy_with_fermi_level_in_mid_gap_eV": 2.4, "growth_for_these_energies": {"favours_the_defect": "most", "chemical_potentials_from_elements_at_0_K_eV": {"Ge": -1.31}, "in_equilibrium_with": ["elemental S", "solid BeS from the Materials Project", "solid Ag₈GeS₆ from the Materials Project"]}, "opposite_growth": {"chemical_potentials_from_elements_at_0_K_eV": {"Ge": 0.0}, "in_equilibrium_with": ["elemental Ge"], "adds_to_formation_energy_eV": 1.31}, "unpaired_electrons": {"+2": 0, "0": 0, "-1": 1, "-2": 0, "-4": 0}, "capture_of_a_carrier": {"charge_before": -1, "captures": "hole", "zero_phonon_line_eV": 1.52, "relaxation_energy_eV": 0.62, "mean_phonon_energy_meV": null, "huang_rhys_factor": null, "classical_barrier_to_nonradiative_capture_eV": null, "emission_peak_if_radiative_eV": 0.9, "emission_width_at_300_K_eV": 0.42}}, "ground_state": {"method": "r²SCAN", "program": "our DFT code", "energy_above_hull_meV_per_atom": 0, "magnetic_order": "none"}, "notes_on_the_results": {"notes": ["Aligned by the mean electrostatic potential, HSE06's valence-band top lies 0.50 eV below r²SCAN's, and its conduction-band bottom 0.20 eV above r²SCAN's, whose gap is 1.96 eV with the supercell's settings. Unless it is said below, a deep level stays put while those edges move, so its depth changes by that edge's shift.", "The level (+2/0) takes more than one electron at once, but there the charge +1 lies 0.02 eV higher, so near that a negative U isn't shown. The level (−2/−4) takes more than one electron at once, but there the charge −3 lies 0.00 eV higher, so near that a negative U isn't shown.", "At a charge of −4, its 4 nearest S (at first 2.23 Å away) move about 0.05 Å inwards. At a charge of −2, one Ag atom nearby moves 2.2 Å towards the site, and then has 4 S at 2.52 to 2.61 Å, 1 Ag at 2.87 Å and 1 Be at 3.06 Å, and two S have formed a bond of 2.11 Å. At a charge of −1, with one unpaired electron and 40% of the atoms' spin on two S and one Ag, one Ag atom nearby moves 2.2 Å towards the site, and then has 4 S at 2.51 to 2.62 Å, 1 Ag at 2.86 Å and 1 Be at 3.04 Å, and two S have formed a bond of 2.08 Å. At a charge of 0, one S atom nearby moves 1.8 Å towards the site, and then has 2 S at 2.08 to 2.13 Å. At a charge of +2, one S atom nearby moves 1.8 Å towards the site, and then has 2 S at 2.03 to 2.07 Å, while one other S atom moves 1.7 Å towards the site, and 4 atoms have between them formed 3 S–S bonds of 2.03 to 2.09 Å.", "At a charge of −1 the defect can capture a hole from the valence-band top, which frees 1.52 eV. The atoms then rearrange, by 25.0 amu^½ Å in mass-weighted distance, and give 0.62 eV to phonons, so the emission peaks at 0.90 eV. Of that relaxation, 0.07 eV is the correction for the cell's size, mostly for the ions' polarisation beyond it. The motion and its forces are only those within the cell. An atom moves by 1.5 Å or more, so that distance is too long if a like site lies nearer. By the forces that set off that motion, the phonons' mean energy is 10 meV, and so the Huang–Rhys factor is 62. That makes the band 0.19 eV wide at half its height in the cold, and 0.42 eV at 300 K. The two states' parabolas cross 0.33 eV up, which is the classical barrier to capture without light. Any error in HSE06's gap passes into these energies. One pair of parabolas doesn't describe so long a move, so the phonons' energy, the Huang–Rhys factor and the barrier can't be trusted. In our tests in GaN, this method's emission peaks were 0.15 to 0.9 eV too low.", "At a charge of −2 or above, the vacancy's holes can bond the anions around it in many ways. So further starting structures brought those anions together, or moved one towards the empty site. The most promising new structures, if any, were also relaxed in r²SCAN, and count where it finds them clearly lower. A still lower one isn't ruled out. That near the conduction-band bottom, and at so high a charge, (−2/−4) may not lie in the gap at all, given the error of the correction for the cell's size.", "With the Fermi level at the conduction-band bottom, Be on Ge's site and a distant vacancy of Be together cost 3.5 eV less, so there this vacancy may turn into such a pair.", "With the Fermi level less than 0.07 eV below the conduction-band bottom its energy is below zero, so it would form until it had pushed the Fermi level back.", "The size correction reaches 4.2 eV, so the energy at a charge of −3 and −4 is less sure. The charge −1 is stable by only 0.05 eV, which is within this method's error, so it may not be stable at all. Only the nearest neighbours are listed, so longer bonds may be left out. HSE06 often makes so wide a gap too narrow, by a few tenths of an eV or, in the widest, by over 2 eV, so levels may lie further from one edge or both than is given, and one just inside the true gap may be missed. The edges' error also passes into the formation energies of charged states, and of those with a shallow or localised carrier."]}, "run_times": {"this_property": ["Our DFT code, r²SCAN single point (8 atoms, 4×4×4 k-mesh): 5 s on 4 vCPUs (AMD EPYC).", "Our DFT code, HSE06 single point with band energies (8 atoms, 4×4×4 k-mesh, bands at 2 k-points): 28 s on 16 vCPUs (AMD EPYC).", "Our DFT code, r²SCAN single point with band energies (8 atoms, 5×5×5 k-mesh, bands at 4 k-points): 7 s on 4 vCPUs (AMD EPYC).", "Our DFT code, r²SCAN DFPT Γ-point phonons, permittivity and Born charges with their ground state (8 atoms, 5×5×5 k-mesh, further k-points of its own for the field's response): 27 s on 16 vCPUs (AMD EPYC).", "pydefect, finite-size charge corrections, 47 runs: 2 to 4 s each on 4 vCPUs, summing to 2.0 min.", "Its runs, timed or not, include those on the perfect crystal, and any on an element, but not those behind its hull of competing phases."]}}